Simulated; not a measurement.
{"formula": "RhPO4", "space_group": "Imma", "property": "orbital make-up of the electronic states", "method": {"name": "r²SCAN, with Löwdin's projections of the states", "program": "our DFT code", "known_error": "In our tests on 61 crystals, our DFT code and VASP agreed within 0.05 eV on a centre and 1 point on a share nine times in ten, but another choice of orbitals often changes a share by 10 to 60% of itself, and typically moves a centre by 0.1 eV, or by 0.3 for an early metal's d and 0.7 for a metal's p."}, "notes": ["Our DFT code projects the states on free atoms' orbitals, made orthogonal by Löwdin's method, and our own script averages over energy, so counts and shares are approximate.", "A shell's centre is the mean energy of the middle 80% of its filled states, over all its element's atoms, and its marks are the means around their 10% and 90% points. Its count includes its share of the bonds, so a formally empty shell has one too.", "What a shell has below the lowest energy that is counted, as in the 2s bands of N, O and F, is left out, so its count can be short.", "Energies are from the valence-band top, and states are counted down to −12 eV. A shell may have gaps between its marks, so its centre is a mean and needn't be a level. Weight in a distant band can pull a mark far out, and the centre too.", "The shares of the highest filled and the lowest empty state are means over any states that are degenerate with them. Those within 0.3 eV can differ, since a flatter band nearby can outweigh that state.", "The rest of the states lies in shells that aren't named, such as most elements' outer s, or in no orbital, as between the atoms. Most metals' empty p shells aren't projected on, so their neighbours' counts and shares take in part of that weight.", "The remaining notes are on the crystal's structure and ground state.", "In our tests on compounds of Rh, Ir, Pd, Pt or Au with oxygen or a halogen, the gap in r²SCAN was typically 30 to 50% narrower than HSE06's, which may itself be too wide."], "structure": {"cell": {"a": 10.419, "b": 13.165, "c": 6.413}, "sites": [["Rh", "4a", 0, 0, 0], ["Rh", "8g", 0.25, 0.1314, 0.25], ["P", "4e", 0, 0.25, 0.0808], ["P", "8g", 0.25, 0.5758, 0.25], ["O", "8h", 0, 0.1535, 0.9522], ["O", "8i", 0.1223, 0.25, 0.2267], ["O", "16j", 0.1373, 0.0069, 0.2223], ["O", "16j", 0.2243, 0.1386, 0.5604]], "relaxed_in": "r²SCAN", "starting_structure": "a calculated one from the Materials Project"}, "values": {"filled_shells": {"Rh 4d": {"electrons_per_atom": 7.3, "centre_eV": -2.41, "lower_mark_eV": -7.1, "upper_mark_eV": -0.4}, "P 3p": {"electrons_per_atom": 1.1, "centre_eV": -6.68, "lower_mark_eV": -8.2, "upper_mark_eV": -2.7}, "O 2p": {"electrons_per_atom": 4.9, "centre_eV": -4.76, "lower_mark_eV": -8.3, "upper_mark_eV": -1.8}}, "shares_within_0.3_eV_of_the_valence_band_top_percent": {"Rh 4d": 61, "O 2p": 36, "P 3p": 1, "the rest": 2}, "shares_within_0.3_eV_of_the_conduction_band_bottom_percent": {"Rh 4d": 66, "O 2p": 18, "P 3p": 2, "the rest": 14}, "shares_of_the_highest_filled_state_percent": {"Rh 4d": 58, "O 2p": 40, "the rest": 1}, "shares_of_the_lowest_empty_state_percent": {"Rh 4d": 66, "O 2p": 16, "P 3p": 4, "the rest": 15}}, "ground_state": {"method": "r²SCAN", "program": "our DFT code", "energy_above_hull_meV_per_atom": 0, "magnetic_order": "none"}, "run_times": {"this_property": ["Our DFT code, r²SCAN single point with density of states (36 atoms, 5×5×5 k-mesh, 10×10×10 k-mesh for the density of states): 76 s on 16 vCPUs (AMD EPYC)."]}}